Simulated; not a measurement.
{"series": "Guests making the same hops into vacancies of amorphous WN, in which only the guest changes", "guest": "Mo", "host": "amorphous WN", "what": "One Mo atom on a site of W, hopping into a vacancy of that site's element beside it. A real glass needn't diffuse by vacancies, which can close up, above all when it's warm.", "method": "Plane-wave PAW DFT in our DFT code, in neutral cells at the host's own lattice, with a Gaussian smearing of 0.1 eV and no vibrational terms. r²SCAN relaxed the atoms to about 0.025 eV/Å, and ran climbing-image elastic bands to 0.06, at the one k-point (¼, ¼, ¼) and without the program's default test that a top has only one unstable direction. Its energies are single points with a search for lower electronic states, on a shifted 2×2×2 mesh, with a smooth cutoff centred on 510 eV, and are extrapolated to no smearing. PBEsol and RPBE have the same structures, scaled to the host's volume in that functional, with no relaxation or search of their own, so a very low barrier can come out negative. They start from r²SCAN's state, or for a foreign guest from V to Ni afresh, with a moment on it.", "search": "The learned potential PET-MAD-S 1.6 tried 24 random vacancies, each with up to three of its nearest like atoms. 24 stayed open at both ends of a hop with a barrier, and each took its easiest such hop. r²SCAN ran 12 of them for the host's own atom, and these are among those that it confirmed. So they aren't a fair sample of all its sites, and probably favour that atom over a guest. A guest starts from that atom's band. The potential also relaxed three bowed paths for it, and r²SCAN ran the lowest that went another way, if that was about as low. Other neighbours' hops, and the vacancy's way back round the guest, weren't tried.", "definitions": "The substitution energy is that of exchanging a host atom for the guest, with both elements as reservoirs. It and the binding count from any lower state to which the host relaxed once its atom was put back (host_settled_by_eV). A vacancy's formation energy is against its own element too. The binding is positive where the guest makes the vacancy cheaper to form. The barrier is the path's top over its start. The activation over the host's own atom is the guest's barrier, less that atom's on the same hop and less the binding. An element's reference is its crystal, relaxed in each functional: body-centred cubic Mo; body-centred cubic W. A rate is (kT/h) exp(−barrier/kT), with that prefactor assumed, for a guest that is already at the start. It ignores the hop back, and so is no rate of diffusion. Neighbours lie within 0.45 Å of the sum of the two covalent radii. Charges and volumes are Bader's, and are null where the program warned of unstable basins at or beside the guest, and for Be, whose charges proved erratic. Moments are Hirshfeld's, and in a host that is otherwise no magnet a small one on the cell alone may be an artefact. atoms_near lists those within 3.6 Å of the guest, by their x, y and z from it in Å. band is at the one k-point, and gives each image's distance of the guest from its start in Å, and its energy in eV. Of the other bands, an unfinished one was usually stopped as too high, so its top is no saddle, and one to no well ends under 0.05 eV below its top. band's_warnings are the program's own codes. estimated_change_at_a_relaxed_volume_eV comes from the pressures and the bulk modulus, and isn't included in any value.", "lab_check": "This sort of host hasn't been checked. In metallic glasses, changes between guests in the main method's mean activation over the host's own atom missed those in measured activation energies of diffusion by 105% of their size.", "known_errors": "Sites differ, and one guest's barriers in one host scatter by a median 60% of their mean. A missed path leaves a barrier too high. Twice as many bowed paths from another seed moved 48 barriers by a mean of 0.000 eV (0.0% of their mean size). Going from the one k-point to the mesh moved 1309 barriers of voids and vacancies by a mean of 0.05 eV (5% of their mean size), and a 3×3×3 mesh then moved 16 voids' barriers by a mean of 0.02 eV (1% of their mean size). VASP's r²SCAN, on the same structures, differed from 23 barriers by a mean of 0.005 eV (0.5% of their mean size). The test of a top's order left 13 voids' barriers unchanged, 12 of them in metallic glasses. Three more, in trial cells of nitrides, gave no comparison, as the repeat found a lower start. No larger cell was tried.", "the_host": {"cells": "3 periodic cells with no surface, chosen from four or five for a low energy and no strong Bragg peak, though so small a cell can be partly ordered or demixed. Learned potentials quenched them from the melt (NEP89, under 1 GPa, at about 200 and 500 K/ps; PET-MAD-S 1.6 at about 300 K/ps), with springs to keep hot anions from pairing. The learned PET-MAD-S 1.6 annealed each briefly and kept whichever of 360 or more local disturbances, swaps of unlike atoms among them, lowered it, and r²SCAN relaxed it to about zero stress. Such a glass can still settle further, and a deposited film can be more porous, less pure or crystalline.", "atoms_in_a_cell": {"N": 56, "W": 56}, "in_r²SCAN_without_spin": {"density_g_cm3": 14.01, "one_cell's_rough_bulk_modulus_GPa": 280, "states_at_the_Fermi_level_per_eV_and_atom": 0.3, "mean_Bader_charges_e": {"N": -1.47, "W": 1.47}}}, "over_the_hops": {"on_W_sites": {"substitution_energy_eV": {"count": 4, "mean": {"r²SCAN": -0.39, "PBEsol": -0.34, "RPBE": -0.37}, "r²SCAN's_range": [-0.44, -0.31], "r²SCAN's_standard_error": 0.03, "methods'_agreement_beyond_0.05_eV": {"on_each_member's_sign": {"agree": 4, "disagree": 0}, "on_each_pair's_order": {"agree": 4, "disagree": 0, "too_close_to_tell": 2}}}, "binding_to_the_vacancy_eV": {"count": 4, "mean": {"r²SCAN": -0.17, "PBEsol": -0.17, "RPBE": -0.16}, "r²SCAN's_range": [-0.21, -0.06], "r²SCAN's_standard_error": 0.04, "methods'_agreement_beyond_0.05_eV": {"on_each_member's_sign": {"agree": 4, "disagree": 0}, "on_each_pair's_order": {"agree": 3, "disagree": 0, "too_close_to_tell": 3}}}, "barrier_eV": {"count": 4, "mean": {"r²SCAN": 1.08, "PBEsol": 1.08, "RPBE": 1.05}, "r²SCAN's_range": [0.79, 1.36], "r²SCAN's_standard_error": 0.13, "methods'_agreement_beyond_0.05_eV": {"on_each_member's_sign": {"agree": 4, "disagree": 0}, "on_each_pair's_order": {"agree": 6, "disagree": 0}}}, "activation_over_the_host's_own_atom_eV": {"count": 4, "mean": {"r²SCAN": 0.04, "PBEsol": 0.05, "RPBE": 0.04}, "r²SCAN's_range": [-0.18, 0.3], "r²SCAN's_standard_error": 0.1, "methods'_agreement_beyond_0.05_eV": {"on_each_member's_sign": {"agree": 2, "disagree": 0, "too_close_to_tell": 2}, "on_each_pair's_order": {"agree": 5, "disagree": 0, "too_close_to_tell": 1}}}}}, "hops": [{"hop": 1, "cell": 1, "between_sites_of": "W", "barrier_eV": {"r²SCAN": 0.79, "PBEsol": 0.78, "RPBE": 0.7}, "end_over_start_eV": {"r²SCAN": -1.35, "PBEsol": -1.3, "RPBE": -1.22}, "substitution_energy_eV": {"r²SCAN": -0.44, "PBEsol": -0.37, "RPBE": -0.42}, "binding_to_the_vacancy_eV": {"r²SCAN": -0.06, "PBEsol": -0.07, "RPBE": -0.08}, "activation_over_the_host's_own_atom_eV": {"r²SCAN": -0.01, "PBEsol": -0.01, "RPBE": -0.01}, "barrier_of_the_host's_own_atom_eV": {"r²SCAN": 0.86, "PBEsol": 0.86, "RPBE": 0.79}, "vacancy's_formation_energy_with_no_guest_eV": {"PBEsol": 2.28, "RPBE": 1.37}, "log10_of_the_hop's_rate_per_s": {"100 °C": {"r²SCAN": 2.2, "PBEsol": 2.3, "RPBE": 3.4, "spread": 1.2}, "400 °C": {"r²SCAN": 7.2, "PBEsol": 7.3, "RPBE": 7.9, "spread": 0.7}}, "in_r²SCAN": {"with_no_vacancy": {"distance_from_the_site_Å": 0.0, "neighbours": {"N": {"count": 5, "shortest_Å": 2.06, "mean_Å": 2.25}, "W": {"count": 10, "shortest_Å": 2.79, "mean_Å": 3.03}}, "charge_e": 1.12, "volume_Å³": 12.9, "moment_μB": 0.0}, "at_the_start": {"neighbours": {"N": {"count": 5, "shortest_Å": 2.06, "mean_Å": 2.21}, "W": {"count": 10, "shortest_Å": 2.8, "mean_Å": 3.07}}, "charge_e": 1.26, "volume_Å³": 12.9, "moment_μB": 0.0, "atoms_near": "N 0.81 -0.78 -1.73; N 0.99 1.48 1.19; N -1.65 -1.42 0.42; N 0.08 -0.84 2.13; N -1.68 0.55 -1.52; W -2.75 0.43 0.25; W 1.52 -2.07 1.47; W 2.38 1.69 -0.54; W -0.80 2.27 1.75; W 2.58 -1.19 -0.90; W -0.88 2.46 -1.45; W -0.44 -0.18 -2.99; N -2.00 2.46 0.25; N 1.11 2.54 -1.64; W -1.75 -0.11 2.71; W 1.40 0.39 3.04; W -1.16 -2.78 1.56; N -1.76 -1.80 -2.35"}, "at_the_top": {"neighbours": {"N": {"count": 5, "shortest_Å": 2.01, "mean_Å": 2.26}, "W": {"count": 8, "shortest_Å": 2.67, "mean_Å": 3.07}}, "charge_e": 1.22, "volume_Å³": 14.6, "moment_μB": 0.0, "atoms_near": "N 1.25 -0.28 -1.55; N -1.58 -0.85 1.01; N -1.51 1.16 -1.13; N -1.26 -1.23 -1.65; N 0.34 -0.18 2.60; W -0.18 0.45 -2.63; W -2.51 1.03 0.75; W 2.80 -0.57 -0.44; W 1.75 -1.39 1.89; W -0.92 -2.19 2.11; W -0.61 3.01 -0.95; N 1.29 2.28 1.87; N 2.23 -2.54 0.21; W 2.53 2.28 0.06; W -2.94 -0.28 -1.79; N -1.68 3.00 0.78"}, "moving_most_across_the_top": "the guest", "at_the_end": {"neighbours": {"N": {"count": 5, "shortest_Å": 2.01, "mean_Å": 2.15}, "W": {"count": 9, "shortest_Å": 2.87, "mean_Å": 3.15}}, "charge_e": 1.52, "volume_Å³": 12.4, "moment_μB": 0.0}, "jump_Å": 2.78, "neighbours_left_behind": 9, "other_atoms_that_moved_over_1_Å": [], "band": [[0.0, 0.0], [0.4, 0.42], [0.9, 0.72], [1.3, 0.53], [1.6, 0.12], [1.9, -0.47], [2.2, -0.91], [2.7, -1.22], [2.9, -1.54], [2.8, -1.36], [2.8, -1.43]], "band's_warnings": ["neb_end_point"], "moved_with_spin": false, "rise_in_the_cell's_pressure_from_start_to_top_GPa": 0.39, "estimated_change_at_a_relaxed_volume_eV": {"barrier": 0.0}}}, {"hop": 2, "cell": 1, "between_sites_of": "W", "barrier_eV": {"r²SCAN": 0.94, "PBEsol": 0.84, "RPBE": 0.82}, "end_over_start_eV": {"r²SCAN": -0.08, "PBEsol": -0.17, "RPBE": -0.17}, "substitution_energy_eV": {"r²SCAN": -0.44, "PBEsol": -0.37, "RPBE": -0.41}, "binding_to_the_vacancy_eV": {"r²SCAN": -0.21, "PBEsol": -0.19, "RPBE": -0.19}, "activation_over_the_host's_own_atom_eV": {"r²SCAN": 0.3, "PBEsol": 0.24, "RPBE": 0.28}, "barrier_of_the_host's_own_atom_eV": {"r²SCAN": 0.85, "PBEsol": 0.78, "RPBE": 0.73}, "vacancy's_formation_energy_with_no_guest_eV": {"r²SCAN": 1.59, "PBEsol": 1.97, "RPBE": 1.27}, "log10_of_the_hop's_rate_per_s": {"100 °C": {"r²SCAN": 0.2, "PBEsol": 1.6, "RPBE": 1.8, "spread": 1.6}, "400 °C": {"r²SCAN": 6.1, "PBEsol": 6.9, "RPBE": 7.0, "spread": 0.9}}, "in_r²SCAN": {"with_no_vacancy": {"distance_from_the_site_Å": 0.0, "neighbours": {"N": {"count": 4, "shortest_Å": 2.03, "mean_Å": 2.15}, "W": {"count": 10, "shortest_Å": 2.62, "mean_Å": 3.2}}, "charge_e": 1.17, "volume_Å³": 14.5, "moment_μB": 0.0}, "at_the_start": {"neighbours": {"N": {"count": 4, "shortest_Å": 1.88, "mean_Å": 2.13}, "W": {"count": 6, "shortest_Å": 2.72, "mean_Å": 3.13}}, "charge_e": 1.43, "volume_Å³": 14.6, "moment_μB": 0.0, "atoms_near": "N -1.15 -0.42 1.43; N -1.01 -0.90 -1.50; N 1.21 0.78 1.60; N 2.31 -0.09 -0.83; W 1.99 1.85 -0.06; W 0.23 2.56 1.66; W -1.25 -2.54 1.23; W -1.26 0.60 -2.75; W -0.43 -3.03 -1.33; N 1.07 -2.26 -2.25; N -3.20 1.19 -0.01; W -0.67 3.32 -0.87"}, "at_the_top": {"neighbours": {"N": {"count": 4, "shortest_Å": 1.86, "mean_Å": 2.15}, "W": {"count": 9, "shortest_Å": 2.86, "mean_Å": 3.27}}, "charge_e": 1.51, "volume_Å³": 14.0, "moment_μB": 0.0, "atoms_near": "N -0.25 -0.96 1.58; N 0.09 -1.32 -1.46; N -2.05 0.49 0.09; N 2.13 0.42 1.53; W -0.22 0.20 -2.84; W 0.38 2.80 -0.90; W 1.28 2.21 1.68; N -2.04 -2.39 0.02; W -2.09 2.45 0.09; W -0.23 -3.02 1.28; W 3.00 1.34 -0.05; N -0.49 3.06 1.16; W -3.04 0.58 -1.73; W -1.58 -2.28 -2.22"}, "moving_most_across_the_top": "the guest", "at_the_end": {"neighbours": {"N": {"count": 4, "shortest_Å": 1.92, "mean_Å": 1.98}, "W": {"count": 9, "shortest_Å": 2.78, "mean_Å": 3.13}}, "charge_e": 1.61, "volume_Å³": 12.4, "moment_μB": 0.0}, "jump_Å": 2.22, "neighbours_left_behind": 5, "other_atoms_that_moved_over_1_Å": [], "band": [[0.0, 0.0], [0.5, 0.4], [1.2, 0.88], [1.4, 0.75], [1.6, 0.73], [1.6, 0.73], [1.8, 0.6], [2.1, 0.01], [2.2, -0.1]], "moved_with_spin": false, "rise_in_the_cell's_pressure_from_start_to_top_GPa": 0.34, "estimated_change_at_a_relaxed_volume_eV": {"barrier": 0.01}}}, {"hop": 3, "cell": 2, "between_sites_of": "W", "barrier_eV": {"r²SCAN": 1.36, "PBEsol": 1.47, "RPBE": 1.39}, "end_over_start_eV": {"r²SCAN": -0.52, "PBEsol": -0.52, "RPBE": -0.45}, "substitution_energy_eV": {"r²SCAN": -0.31, "PBEsol": -0.28, "RPBE": -0.3}, "binding_to_the_vacancy_eV": {"r²SCAN": -0.21, "PBEsol": -0.2, "RPBE": -0.19}, "activation_over_the_host's_own_atom_eV": {"r²SCAN": -0.18, "PBEsol": -0.1, "RPBE": -0.12}, "barrier_of_the_host's_own_atom_eV": {"r²SCAN": 1.75, "PBEsol": 1.77, "RPBE": 1.7}, "vacancy's_formation_energy_with_no_guest_eV": {"r²SCAN": 1.21, "PBEsol": 1.61, "RPBE": 0.85}, "log10_of_the_hop's_rate_per_s": {"100 °C": {"r²SCAN": -5.5, "PBEsol": -7.0, "RPBE": -5.9, "spread": 1.5}, "400 °C": {"r²SCAN": 3.0, "PBEsol": 2.1, "RPBE": 2.7, "spread": 0.9}}, "in_r²SCAN": {"with_no_vacancy": {"distance_from_the_site_Å": 0.0, "neighbours": {"N": {"count": 5, "shortest_Å": 2.0, "mean_Å": 2.09}, "W": {"count": 8, "shortest_Å": 2.61, "mean_Å": 3.13}}, "charge_e": 1.59, "volume_Å³": 12.0, "moment_μB": 0.0}, "at_the_start": {"neighbours": {"N": {"count": 5, "shortest_Å": 1.73, "mean_Å": 2.04}, "W": {"count": 6, "shortest_Å": 2.63, "mean_Å": 3.18}}, "charge_e": 1.9, "volume_Å³": 11.8, "moment_μB": 0.0}, "at_the_top": {"neighbours": {"N": {"count": 3, "mean_Å": 1.91}, "W": {"count": 6, "shortest_Å": 2.92, "mean_Å": 3.25}}, "charge_e": 1.73, "volume_Å³": 14.3, "moment_μB": 0.6, "cell's_moment_μB": 0.6, "moment's_size_in_each_method_μB": {"r²SCAN": 0.6, "PBEsol": 0.0, "RPBE": 0.5}, "atoms_near": "N -1.72 -0.04 0.28; N 1.08 1.59 -0.39; N 1.70 -1.00 0.50; N -0.24 1.18 2.59; N -0.09 0.25 -2.88; W 0.49 2.54 1.36; W 2.90 0.77 0.17; W 1.50 -2.57 -0.80; N 0.35 -1.97 2.48; N -2.43 -2.26 -0.68; W 0.68 -1.62 -2.95; W -3.03 -1.42 0.96; N -0.01 -3.48 -0.18; W 2.15 -1.33 2.51"}, "moving_most_across_the_top": "the guest", "at_the_end": {"neighbours": {"N": {"count": 4, "shortest_Å": 1.73, "mean_Å": 1.98}, "W": {"count": 6, "shortest_Å": 2.96, "mean_Å": 3.19}}, "charge_e": 1.83, "volume_Å³": 12.7, "moment_μB": 0.0}, "jump_Å": 2.41, "neighbours_left_behind": 8, "other_atoms_that_moved_over_1_Å": [], "band": [[0.0, 0.0], [0.1, 0.08], [0.5, 0.8], [1.0, 1.41], [1.6, 0.54], [1.7, 0.24], [1.8, 0.4], [2.0, 0.47], [2.3, -0.33], [2.4, -0.44]], "moved_with_spin": false, "rise_in_the_cell's_pressure_from_start_to_top_GPa": -0.59, "estimated_change_at_a_relaxed_volume_eV": {"barrier": -0.01}}}, {"hop": 4, "cell": 3, "between_sites_of": "W", "barrier_eV": {"r²SCAN": 1.23, "PBEsol": 1.25, "RPBE": 1.27}, "end_over_start_eV": {"r²SCAN": 0.36, "PBEsol": 0.43, "RPBE": 0.52}, "substitution_energy_eV": {"r²SCAN": -0.36, "PBEsol": -0.32, "RPBE": -0.35}, "binding_to_the_vacancy_eV": {"r²SCAN": -0.2, "PBEsol": -0.2, "RPBE": -0.2}, "activation_over_the_host's_own_atom_eV": {"r²SCAN": 0.03, "PBEsol": 0.08, "RPBE": -0.01}, "barrier_of_the_host's_own_atom_eV": {"r²SCAN": 1.4, "PBEsol": 1.37, "RPBE": 1.48}, "vacancy's_formation_energy_with_no_guest_eV": {"r²SCAN": 0.33, "PBEsol": 0.96, "RPBE": -0.12}, "log10_of_the_hop's_rate_per_s": {"100 °C": {"r²SCAN": -3.7, "PBEsol": -4.0, "RPBE": -4.2, "spread": 0.5}, "400 °C": {"r²SCAN": 4.0, "PBEsol": 3.8, "RPBE": 3.7, "spread": 0.3}}, "in_r²SCAN": {"with_no_vacancy": {"distance_from_the_site_Å": 0.0, "neighbours": {"N": {"count": 5, "shortest_Å": 2.07, "mean_Å": 2.14}, "W": {"count": 7, "shortest_Å": 2.56, "mean_Å": 2.96}}, "charge_e": 1.34, "volume_Å³": 12.4, "moment_μB": 0.0}, "at_the_start": {"neighbours": {"N": {"count": 5, "shortest_Å": 1.92, "mean_Å": 2.14}, "W": {"count": 6, "shortest_Å": 2.59, "mean_Å": 2.96}}, "charge_e": 1.56, "volume_Å³": 12.0, "moment_μB": 0.0, "atoms_near": "N 1.18 -1.51 -0.14; N -1.66 -0.93 0.60; N 0.56 0.29 2.01; N 0.31 1.57 -1.46; N -1.20 2.07 0.78; W 0.91 2.18 1.04; W -2.67 0.79 -0.08; W 0.51 -2.18 -1.96; W -2.08 -1.70 -1.29; W 1.39 0.57 -2.84; W 3.00 -1.11 -0.50; N 2.29 -1.18 -2.46"}, "at_the_top": {"neighbours": {"N": {"count": 3, "shortest_Å": 1.82, "mean_Å": 1.88}, "W": {"count": 7, "shortest_Å": 2.73, "mean_Å": 3.17}}, "charge_e": 1.6, "volume_Å³": 14.0, "moment_μB": 0.0, "atoms_near": "N 1.32 -0.95 -0.83; N 0.67 0.95 1.51; N -1.82 -0.55 -0.13; W 0.91 2.56 0.21; W -2.53 1.33 -0.66; N -1.15 2.70 0.23; W -2.04 -1.14 -2.04; W 0.57 -1.55 -2.64; N 0.48 2.34 -2.05; N 1.40 -1.52 2.40; N -1.45 -2.17 1.97; W 3.17 -0.43 -1.04; N -0.72 -2.83 -1.69; W 2.49 0.21 2.35; W -3.05 -0.98 1.44"}, "moving_most_across_the_top": "the guest", "at_the_end": {"neighbours": {"N": {"count": 5, "shortest_Å": 1.95, "mean_Å": 2.06}, "W": {"count": 5, "shortest_Å": 2.56, "mean_Å": 2.92}}, "charge_e": 1.82, "volume_Å³": 11.2, "moment_μB": 0.0}, "jump_Å": 2.31, "neighbours_left_behind": 7, "other_atoms_that_moved_over_1_Å": [], "band": [[0.0, 0.0], [0.3, 0.56], [0.9, 1.22], [1.2, 0.92], [1.5, 0.8], [2.1, 0.15], [2.2, 0.16], [2.2, 0.44], [2.1, 0.42], [2.2, 0.38], [2.3, 0.4]], "band's_warnings": ["neb_end_point"], "moved_with_spin": false, "rise_in_the_cell's_pressure_from_start_to_top_GPa": 0.09, "estimated_change_at_a_relaxed_volume_eV": {"barrier": 0.0}}}], "run_times": ["r²SCAN relaxations and elastic bands in our DFT code, for a hop into a vacancy, 8 runs (111 atoms): 26 to 56 s each on one H200.", "searches for lower electronic states, and single points in r²SCAN, PBEsol and RPBE, in our DFT code, 13 runs (111 to 112 atoms): 29 to 103 s each on one H200.", "a search for paths on the learned potential PET-MAD-S 1.6, 4 runs (111 atoms): 405 to 759 s each on 4 vCPUs (AMD EPYC, Intel Xeon).", "r²SCAN relaxations in our DFT code, of a guest on the host's site, 4 runs (112 atoms): 115 to 153 s each on 8 vCPUs (AMD EPYC).", "r²SCAN relaxation of an element's crystal in our DFT code, 2 runs (1 atoms): 9 s each on 8 vCPUs (AMD EPYC).", "PBEsol relaxation of an element's crystal in our DFT code, 2 runs (1 atoms): 7 s each on 8 vCPUs (AMD EPYC).", "RPBE relaxation of an element's crystal in our DFT code, 2 runs (1 atoms): 6 to 8 s each on 8 vCPUs (AMD EPYC).", "searches for lower electronic states, and single points in r²SCAN, PBEsol and RPBE, in our DFT code, 2 runs (112 atoms): 30 to 36 s each on one H100."]}